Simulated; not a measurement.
{"formula": "KSrBe2(BO3)2F", "space_group": "P6_3/m", "property": "lattice thermal conductivity", "of": {"temperature_K": 300}, "method": {"name": "the phonons' Boltzmann equation with three-phonon, four-phonon and isotope scattering, and wave-like tunnelling between branches, on forces from r²SCAN", "program": "The DFT code, phono3py 4.13 and FourPhonon 1.3, with our own scripts for the force constants", "known_error": "In our test of r²SCAN near 300 K on 44 crystals that are bonded in three dimensions, it lay typically 13% above single crystals' measured values and 50% above polycrystals', and one in ten was off by a factor of 2."}, "notes": ["The conductivity is a mean over directions, for the perfect lattice as it is at 0 K, whether or not that survives to this temperature.", "The force constants were fitted to the forces in 54 randomly displaced supercells, with Born charges found by perturbation theory with r²SCAN.", "The strongest bonds set the cubic forces' share, which says little of a loosely held atom.", "The carriers' medians are weighted by the heat that each mode carries, and that of the free path needn't be the product of the other two. These medians follow whichever modes still carry the heat, so more scattering can raise them.", "The carriers' speed along a direction is only its part that way, and the figures that name no direction are of the mean.", "Branches are counted from the lowest at each wavevector.", "The phonons' mesh has 243 wavevectors, and a listed mode's share of the heat is that of all its equivalent wavevectors together. The modes nearest Γ also stand for the longer waves that the mesh misses, so their shares, and those of the lowest frequencies, depend on the mesh. The four-phonon rates are sampled at random, so the lifetime and share of a mode that is scattered mostly that way can be far off.", "Tunnelling between branches is in the conductivity, and is left out of the shares of the heat and of the medians.", "Wavevectors q are in the reciprocal axes of the conventional cell.", "The remaining notes are on the crystal's structure and ground state.", "The gap in r²SCAN is typically 20 to 30% too narrow, by our tests."], "caution": "Some of these results are doubtful; see the notes after them.", "structure": {"cell": {"a": 4.773, "c": 15.068}, "sites": [["K", "2a", 0, 0, 0.25], ["Sr", "2b", 0, 0, 0], ["Be", "4f", "1/3", "2/3", 0.1385], ["B", "4f", "1/3", "2/3", 0.6121], ["O", "12i", 0.0214, 0.411, 0.6103], ["F", "2c", "1/3", "2/3", 0.25]], "relaxed_in": "r²SCAN", "starting_structure": "a measured one from the Crystallography Open Database"}, "values": {"conductivity_W_per_m_K": 2.4, "conductivity_by_axis_W_per_m_K": {"a": 2.9, "b": 2.9, "c": 1.4}, "isotopically_pure_conductivity_W_per_m_K": 2.4, "conductivity_in_100_nm_grains_W_per_m_K": 2.3, "conductivity_by_axis_within_one_100_nm_grain_W_per_m_K": {"a": 2.8, "b": 2.8, "c": 1.3}, "frequency_below_which_heat_is_carried_in_100_nm_grains_cm-1": {"50%": 130, "90%": 594}, "percent_of_heat_by_the_lowest_three_branches_in_100_nm_grains": 17, "lattice_thermal_diffusivity_mm2_per_s": 1.1, "isochoric_heat_capacity_MJ_per_m3_K": 2.29, "heat_carriers": {"median_free_path_nm": 2.8, "median_speed_km_per_s": 2.9, "median_lifetime_ps": 1.1, "percent_of_heat_capacity_that_carries_half_the_heat": 5.8}, "heat_carriers_along_the_best_direction": {"median_speed_km_per_s": 2.3, "median_lifetime_ps": 0.93, "percent_of_heat_capacity_that_carries_half_the_heat": 4.0}, "heat_carriers_along_the_worst_direction": {"median_speed_km_per_s": 2.1, "median_lifetime_ps": 2.2, "percent_of_heat_capacity_that_carries_half_the_heat": 0.38}, "frequency_below_which_heat_is_carried_cm-1": {"50%": 118, "90%": 592}, "percent_of_heat_by_frequency_cm-1": {"0 to 100": 44, "100 to 200": 17, "200 to 300": 10, "300 to 400": 10, "400 to 500": 0, "500 to 600": 11, "600 to 700": 3, "over 700": 5}, "percent_of_heat_by_branch": {"1": 7, "2": 8, "3": 3, "4": 4, "5": 5, "6": 3, "7 to 78": 70}, "modes_that_carry_the_most_heat": [{"branch": 9, "at": "q = (1/9, 0, 1/3)", "equivalent_wavevectors": 12, "frequency_cm-1": 83, "speed_km_per_s": 6.4, "lifetime_ps": 2.5, "percent_of_heat": 5.7}, {"branch": 8, "at": "q = (1/9, 0, 0)", "equivalent_wavevectors": 6, "frequency_cm-1": 77, "speed_km_per_s": 6.4, "lifetime_ps": 3.5, "percent_of_heat": 4.7}, {"branch": 2, "at": "q = (1/9, 0, 1/3)", "equivalent_wavevectors": 12, "frequency_cm-1": 45, "speed_km_per_s": 3.4, "lifetime_ps": 5.3, "percent_of_heat": 3.5}, {"branch": 5, "at": "q = (0, 0, 1/3)", "equivalent_wavevectors": 2, "frequency_cm-1": 47, "speed_km_per_s": 6.2, "lifetime_ps": 6.7, "percent_of_heat": 2.7}, {"branch": 1, "at": "q = (1/9, 0, 0)", "equivalent_wavevectors": 6, "frequency_cm-1": 26, "speed_km_per_s": 2.9, "lifetime_ps": 9.1, "percent_of_heat": 2.5}, {"branch": 10, "at": "q = (1/9, 0, 1/3)", "equivalent_wavevectors": 12, "frequency_cm-1": 101, "speed_km_per_s": 4.3, "lifetime_ps": 2.2, "percent_of_heat": 1.6}, {"branch": 1, "at": "q = (1/9, 0, 1/3)", "equivalent_wavevectors": 12, "frequency_cm-1": 40, "speed_km_per_s": 2.9, "lifetime_ps": 2.9, "percent_of_heat": 1.4}, {"branch": 4, "at": "q = (1/9, 1/9, 1/3)", "equivalent_wavevectors": 12, "frequency_cm-1": 75, "speed_km_per_s": 3.1, "lifetime_ps": 2.6, "percent_of_heat": 1.0}], "heat_capacity_weighted_anharmonic_linewidth_percent_of_frequency": 3.9, "cubic_forces_at_classical_thermal_displacements_percent_of_harmonic": 14, "four_phonon_percent_of_heat_carrying_phonons_scattering": 19, "tunnelling_percent_of_conductivity": 19}, "ground_state": {"method": "r²SCAN", "program": "dft", "energy_above_hull_meV_per_atom": 4, "magnetic_order": "none"}, "notes_on_the_results": {"notes": ["The conductivity would be 23% higher without four-phonon scattering, and 2% lower in the relaxation-time approximation.", "Our own correction for the longest sound waves, which phono3py's mesh samples poorly, gives 7% of the conductivity.", "The grains' walls are taken to scatter every phonon. The conductivity in grains includes 0.45 W/(m K) of tunnelling, which was calculated again with the walls' scattering added to the modes' widths. The values by axis within one grain include tunnelling.", "Tunnelling isn't calculated again for the mean values without four-phonon scattering and with one isotope of each element, but is held at 0.45 W/(m K).", "By the fitted force constants, the lowest optical mode at Γ is 43 cm⁻¹, moving the atoms mostly perpendicular to c, with 50% of its kinetic energy on Sr and 40% on O; and the lowest mode of the waves that double the cell, at A, is 29 cm⁻¹, moving the atoms mostly perpendicular to c, with 38% of its kinetic energy on O, 36% on Sr and 10% on K. Under 40 cm⁻¹ the fit can be off by tens of cm⁻¹, and can hide a weak instability. A mode can be low because its atoms are heavy, so these shares needn't show which atom is held most loosely.", "A separate calculation of its harmonic spectrum, by frozen waves, found no imaginary mode at its own wavevectors."]}, "run_times": {"this_property": ["Drawing of randomly displaced supercells: 2 s on 4 vCPUs (Intel Xeon).", "r²SCAN single point, 50 runs: from 7 s (78 atoms, 4 k-points) to 30 s (130 atoms, 8 k-points) on 16 vCPUs (AMD EPYC), summing to 11 min.", "r²SCAN single point, 8 runs (78 atoms, 3 k-points): 15 to 18 s each on 4 vCPUs (AMD EPYC), summing to 2.2 min.", "r²SCAN DFPT permittivity and Born charges with their ground state (26 atoms, 50 k-points, further k-points of its own for the field's response): 16 s on 16 vCPUs (AMD EPYC).", "phono3py and FourPhonon, phonon Boltzmann transport with three-phonon scattering and randomly sampled four-phonon processes, after a fit of force constants to given forces (26 atoms, 243 three-phonon q-points): 4.4 min on 16 vCPUs (AMD EPYC).", "Together these used 4.3 vCPU-hours."]}}